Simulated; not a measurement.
{"formula": "Ca4GeBr4", "space_group": "C2/m", "property": "refractive index and optical absorption", "method": {"name": "r²SCAN+rVV10 by independent particles, moved to HSE06's gap, without excitons, local fields, phonons or spin–orbit coupling", "program": "dft", "known_error": "In our tests on 54 crystals with direct gaps over 1.2 eV, it missed the refractive index measured below the gap by 3% on average, while Abbe numbers were about a quarter too high, and absorption near the edge was often only half the measured."}, "notes": ["Coordinates of k are in the reciprocal axes of the conventional cell."], "caution": "Some of these results are doubtful; see the notes after them.", "values": {"refractive_index_at_long_wavelengths": 2.34, "electronic_permittivity": 5.49, "refractive_index_at_589_nm": 2.78, "refractive_index_at_589_nm_by_polarisation": {"at 18° from a": 2.72, "along b": 2.79, "at 48° from c": 2.82}, "birefringence_at_long_wavelengths": 0.172, "birefringence_at_589_nm": 0.101, "abbe_number": null, "onset_of_direct_absorption_at_1_per_μm_eV": 1.11, "onset_above_band_gap_eV": 0.12, "onset_of_direct_absorption_at_10_per_μm_eV": 2.2, "direct_absorption_at_589_nm_per_μm": 6.1, "efficiency_of_an_ideal_solar_cell_0.5_μm_thick_by_direct_absorption_percent": 26.5}, "structure": {"cell": {"a": 14.178, "b": 4.286, "c": 10.214, "beta": 119.25}, "sites": [["Ca", "4i", 0.1865, 0, 0.2835], ["Ca", "4i", 0.4152, 0, 0.0985], ["Ge", "2a", 0, 0, 0], ["Br", "4i", 0.197, 0, 0.7966], ["Br", "4i", 0.3857, 0, 0.5834]], "relaxed_in": "r²SCAN+rVV10", "starting_structure": "a guess, made by putting other elements into another crystal's structure, and relaxing or resizing it with learned potentials"}, "ground_state": {"method": "r²SCAN+rVV10", "program": "dft", "energy_above_hull_meV_per_atom": 0, "magnetic_order": "none"}, "notes_on_the_results": {"notes": ["Every transition is moved up by 0.37 eV, which makes the least direct gap 1.09 eV, as in HSE06. The band gap in HSE06 is 0.98 eV, and without phonons nothing is absorbed between the two.", "The transition across r²SCAN+rVV10's least direct gap, at the zone-boundary point k = (1, 0, 0), is weak: its Kane energy 2|p|²/m is 0.45 eV, as a mean over polarisations. The first transition at that point whose mean Kane energy is 1 eV or more lies 2.80 eV higher.", "Some polarisation reaches 1 per μm at 1.09 eV, and at 1.97 eV all of them do, a spread of 0.88 eV. The first polarisation lies along b and the last at 30° from a, 90° apart.", "Up to 8 eV, the mean ε₂, smoothed by 0.1 eV, has peaks of 1.2 at 1.3 eV, 4.9 at 2.7 eV, 4.2 at 3.6 eV and 3.0 at 4.5 eV.", "Light of 589 nm lies above the direct gap, so the index there is the real part of a complex one, which we haven't tested and which can change fast with the wavelength. The mean index rises by 0.0569 from 656 to 486 nm, for an Abbe number of 31.3, which doesn't count, since the crystal absorbs at or near those wavelengths.", "Sunlight (AM1.5G) offers 49.1 mA/cm² above the band gap of 0.98 eV, of which a film 500 nm thick on a mirror, with no reflection at its front, absorbs 41.7 by direct transitions. With only the radiative loss of a perfect absorber with that gap, a film's efficiency would be 26.5%.", "The onsets share the error of HSE06's gap. In our tests on 27 semiconductors to which it gave under 1 eV, HSE06 missed the measured gap by 0.2 eV on average.", "The remaining notes are on the crystal's structure and ground state.", "At its size, the gap in r²SCAN+rVV10 is typically 20 to 40% too narrow, by our tests, and can be under half the real one."]}, "run_times": {"this_property": ["HSE06 single point with band energies (9 atoms, 81 k-points, bands at 5 k-points): 18 s on 16 vCPUs (AMD EPYC).", "r²SCAN+rVV10 single point with independent-particle optics (9 atoms, 120 k-points, 60-point k-mesh for the optics, 109 bands, k·p interpolation between the k-points): 32 s on 4 vCPUs (AMD EPYC).", "r²SCAN+rVV10 single point with independent-particle optics (9 atoms, 120 k-points, 1 k-point for the optics, 35 empty bands): 18 s on 4 vCPUs (AMD EPYC).", "Together these used 8.1 vCPU-minutes."]}}